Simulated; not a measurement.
{"subject": "A step of wet etching: the Si–Si bond of SiH₃–SiH₃, attacked in water by H₂O₂ with NH₃, as an oxidant, with 3 further water molecules", "context": "The cluster is a free molecule that stands for one site of silicon, with no lattice to hold it. The etchant is met in the SC-1 clean. Clusters and etchants are crossed systematically, so this needn't be a workable etch, and one step's rate isn't a film's etch rate.", "cluster_smiles": "[SiH3:1][SiH3:2]", "etchant_smiles": "[OH:3][OH:4].N", "numbered_atoms": "1 is the centre, 2 leaves it, and 3 or an atom like it attacks, and parts from 4. Protons on N, O, S and halogens are free to move, so the names are of the starting forms.", "total_charge": 0, "method": {"search": "A learned potential (OrbMol-v2), with a correction for the solvent that we fitted to DFT, searched at random for the complexes, intermediates and saddles, with protons passing directly or by way of the other molecules. It kept only paths on which the named etchant breaks the named bond, though a water may bind the centre too, and which leave the cluster's other bonds whole. So an attack by another of the molecules, on another bond or on a capping group may be faster. Most of that search ran on a quicker network that we taught to copy the potential, which then refined the lowest. All structures are closed shells, so no path by way of radicals, or of the solid's own electrons and holes, was searched.", "structures_and_vibrations": "B3LYP-D4 in PySCF, in a C-PCM continuum of water with SMD's radii (but at least 2 Å for metals), then converged the lowest candidates, followed each saddle downhill to both its ends by relaxations in short steps, and gave the vibrations, by differences of its forces. Its basis is def2-SVP on H to F, and def2-TZVP on heavier atoms without the main groups' f functions, with diffuse functions on N, chalcogens and halogens. Every structure, vibration and energy here is from DFT or beyond. ", "energies": "Final energies are single points by PySCF, in the def2-TZVPD basis with density fitting, in SMD's continuum of water at 25 °C, with SMD18's radii for Br and I and at least 2 Å for each metal. Elements past Kr have def2's scalar-relativistic core potentials, and there is no other relativity, no spin–orbit coupling and no counterpoise correction. The second continuum is C-PCM, with 1.2 times the van der Waals radii (1.32 Å for H, and at least 2.4 Å for metals) and no surface tensions. The values in a vacuum are on the same structures. There most ions with two or more negative charges don't bind their last electrons, which only the basis holds in. CCSD(T) is a composite estimate of its basis limit in a vacuum, with ωB97M-V's solvation energy added: Hartree–Fock in quadruple zeta, MP2's correlation extrapolated from triple and quadruple zeta (both by PySCF), and Psi4's DLPNO-CCSD(T) less its local MP2 in triple zeta, with its normal cut-offs, but for a tight one on pairs and looser ones on triples. The bases are jun-cc-pV(n+d)Z for H, B to F and Al to Cl, cc-pwCVnZ for the d block, and aug-cc-pwCVnZ less its highest diffuse shell for the heavier p block, with core potentials from Cu on. The d block's outer cores and the heavier p block's d shells are correlated, and other cores are frozen. On 14 small reactions of ours, the local approximation was 0.014 eV (0.6% of their mean size) from canonical CCSD(T) on average, and at most 0.04 eV (3%), and bound every complex a little too weakly.", "charges_and_bond_orders": "Charges, Wiberg's bond orders (both in intrinsic atomic orbitals) and frontier levels are ωB97M-V's in SMD. Atoms are numbered by their lines in that point's own structure, and angles are in degrees.", "free_energies": "A free energy adds to each method's energy the zero-point and thermal terms of a rigid rotor and harmonic oscillator, with Grimme's free-rotor entropy for soft modes, at 1 mol/L. Each state is the lowest arrangement that was found for it, with no symmetry number or entropy of conformers, so values are for one bond. Changes of conformer and of hydrogen bonds, the moves of protons away from an intermediate's centre or within the reactants' and products' complexes, and a metal's uptake of water are all taken to be fast.", "barriers_and_rates": "The barrier is the largest rise in free energy along the path, from the separate reactants, their complex, or any intermediate that is reached before that rise's top. B3LYP-D4, with estimated thermal terms, judges which minima off the path are so reached. But where such a minimum seemed deep enough to raise the barrier, and its way in lay within about 30 kJ/mol of that top, ωB97M-V at 25 °C settles it for all methods. Every method's barrier is along the path that is lowest by ωB97M-V, which needn't be its own lowest. Rates are Eyring's, with no tunnelling or recrossing. The continuum is that of pure water at 25 °C at every temperature, which is a rough stand-in for a hot or concentrated bath, and its own entropy is counted in the energy. Bringing molecules together costs a gas's entropy here, so a barrier from the separate reactants probably grows too fast with temperature, by roughly 15 kJ/mol in 100 K, and these rates give no reliable activation energy."}, "known_errors": "These calculations missed their check against measurements, in every method. On 31 measured rates of molecules in water, ωB97M-V's barriers are 13 kJ/mol (17%) off on average, which is over a hundredfold in rate. It orders 49 of 53 clearly different pairs of molecules' rates rightly, but its differences are about as far off as the measured ones are large. Against 19 etch rates of Si, Ge and their compounds, each taken as one site's barrier, it's 27 kJ/mol (30%) off, and orders only 16 of 21 clear pairs rightly, so it doesn't predict selectivities. Its 22 activation energies are 30 kJ/mol (51%) too low on average. No molecule tested an oxidation, fluoride's attack on Si, or any bond of Si or Ge but Si–O, and nothing tested HfO₂, ZrO₂, a low-k film or any III–V compound but AlN. For Si–Si and Si–H bonds, ωB97M-V's barriers are 4 kJ/mol (5%) off on average against five etch rates of silicon, in baths with no oxidant. In our oxidations by peroxides, ωB97M-V is on average 14 kJ/mol (about 12% of the barrier) above CCSD(T) at 100 highest saddles whose O–O is over 1.7 Å, by up to 49, but on average level with it at 292 shorter ones. So a barrier with a long O–O is probably too high, and its choice between two mechanisms with unlike O–O lengths is unreliable. The products' complex is the lowest oxidised form that was found, which may lie further steps beyond the last saddle. In our own tests, three new searches in place of the one, with an earlier and less thorough way of following them up, moved 102 barriers by 4 kJ/mol (6%) on average, 13 of them by over 10, and by at most 26. Converging and vibrating the structures again in a triple-zeta basis on every atom moved 21 smaller cases' barriers by 1.2 kJ/mol (1.4%) on average, and by at most 4. The forces leave out the grid's response. Adding it, on a finer grid, moved 34 structures' free energies by 0.3 kJ/mol on average (0.4% of a typical barrier), and by at most 3.", "separate_reactants": {"about": "The zero of every level is the cluster alone at 1 mol/L, and the etchant together with its waters at 1 mol/L, each in the continuum. That leaves out the coming together of NH₃ and H₂O₂ from a dilute bath, whose free energy is +3 kJ/mol by ωB97M-V at 1 mol/L, from three waters round each.", "cluster": {"centre": "Si1", "centre's_charge": 0.39, "centre's_neighbours": [{"atoms": "Si1–Si2", "group": "SiH₃, which leaves", "length_ang": 2.348, "bond_order": 1.01, "charge": 0.39}, {"atoms": "Si1–H3", "group": "H", "length_ang": 1.487, "bond_order": 0.96, "charge": -0.13, "angle_from_the_leaving_atom": 110}, {"atoms": "Si1–H4", "group": "H", "length_ang": 1.487, "bond_order": 0.96, "charge": -0.13, "angle_from_the_leaving_atom": 110}, {"atoms": "Si1–H5", "group": "H", "length_ang": 1.487, "bond_order": 0.96, "charge": -0.13, "angle_from_the_leaving_atom": 110}], "highest_filled_eV": -10.248, "lowest_empty_eV": 1.155}, "etchant_with_its_waters": {"molecules": "H₂O₂ + NH₃ + 3 H₂O", "highest_filled_eV": -10.094}}, "mechanism": "oxidation in several steps", "lowest_path_found": [{"point": "the reactants' complex", "molecules": "Si₂H₆ + H₂O₂ + NH₃ + 3 H₂O", "free_energy_at_25_C_kJ_per_mol": {"ωB97M-V": 31.1, "PBE0-D3(BJ)": 30.9, "r²SCAN-D4": 31.1, "LC-ωPBE-D3(BJ)": 30.5, "CCSD(T)": 32.6, "ωB97M-V in C-PCM": 37.2}, "energy_without_thermal_terms_by_ωB97M-V_kJ_per_mol": -19.2, "centre": "Si1", "centre's_charge": 0.38, "centre's_neighbours": [{"atoms": "Si1–Si2", "group": "SiH₃, which leaves", "length_ang": 2.348, "bond_order": 1.01, "charge": 0.38}, {"atoms": "Si1–H9", "group": "H", "length_ang": 1.487, "bond_order": 0.96, "charge": -0.13, "angle_from_the_leaving_atom": 110}, {"atoms": "Si1–H10", "group": "H", "length_ang": 1.484, "bond_order": 0.96, "charge": -0.13, "angle_from_the_leaving_atom": 112}, {"atoms": "Si1–H11", "group": "H", "length_ang": 1.488, "bond_order": 0.97, "charge": -0.12, "angle_from_the_leaving_atom": 110}]}, {"point": "saddle 1", "what": "Between the two ends of its descents, Si1–O3 forms.", "unstable_mode_per_cm": "74i", "that_mode_mostly_changes": ["Si1–O3"], "free_energy_at_25_C_kJ_per_mol": {"ωB97M-V": 59.3, "PBE0-D3(BJ)": 60.2, "r²SCAN-D4": 54.3, "LC-ωPBE-D3(BJ)": 63.5, "CCSD(T)": 66.4, "ωB97M-V in C-PCM": 61.9}, "energy_without_thermal_terms_by_ωB97M-V_kJ_per_mol": -0.1, "centre": "Si1", "centre's_charge": 0.47, "centre's_neighbours": [{"atoms": "Si1–Si2", "group": "SiH₃, which leaves", "length_ang": 2.352, "bond_order": 0.99, "charge": 0.36}, {"atoms": "Si1–O3", "group": "O(O)", "length_ang": 2.142, "bond_order": 0.23, "charge": -0.52, "hydrogen_bonds_accepted": 2, "angle_from_the_leaving_atom": 86}, {"atoms": "Si1–H9", "group": "H", "length_ang": 1.535, "bond_order": 0.84, "charge": -0.25, "angle_from_the_leaving_atom": 99}, {"atoms": "Si1–H10", "group": "H", "length_ang": 1.493, "bond_order": 0.93, "charge": -0.17, "angle_from_the_leaving_atom": 117}, {"atoms": "Si1–H11", "group": "H", "length_ang": 1.493, "bond_order": 0.92, "charge": -0.17, "angle_from_the_leaving_atom": 118}]}, {"point": "intermediate 1", "what": "an adduct", "molecules": "Si₂H₇O₂⁻ + NH₄⁺ + 3 H₂O", "free_energy_at_25_C_kJ_per_mol": {"ωB97M-V": 53.2, "PBE0-D3(BJ)": 55.0, "r²SCAN-D4": 48.1, "LC-ωPBE-D3(BJ)": 58.5, "CCSD(T)": 59.3, "ωB97M-V in C-PCM": 58.5}, "energy_without_thermal_terms_by_ωB97M-V_kJ_per_mol": -5.6, "centre": "Si1", "centre's_charge": 0.5, "centre's_neighbours": [{"atoms": "Si1–Si2", "group": "SiH₃, which leaves", "length_ang": 2.36, "bond_order": 0.95, "charge": 0.33}, {"atoms": "Si1–O4", "group": "O(O)", "length_ang": 2.032, "bond_order": 0.28, "charge": -0.53, "hydrogen_bonds_accepted": 2, "angle_from_the_leaving_atom": 84}, {"atoms": "Si1–H9", "group": "H", "length_ang": 1.492, "bond_order": 0.92, "charge": -0.17, "angle_from_the_leaving_atom": 121}, {"atoms": "Si1–H10", "group": "H", "length_ang": 1.551, "bond_order": 0.8, "charge": -0.26, "angle_from_the_leaving_atom": 92}, {"atoms": "Si1–H11", "group": "H", "length_ang": 1.495, "bond_order": 0.92, "charge": -0.18, "angle_from_the_leaving_atom": 122}]}, {"point": "saddle 2", "what": "Between the two ends of its descents, Si2–O3 forms, Si1–Si2 breaks and O3–O4 breaks.", "unstable_mode_per_cm": "522i", "that_mode_mostly_changes": ["O3–O4", "Si2–O3"], "free_energy_at_25_C_kJ_per_mol": {"ωB97M-V": 86.2, "PBE0-D3(BJ)": 76.7, "r²SCAN-D4": 49.0, "LC-ωPBE-D3(BJ)": 108.8, "CCSD(T)": 81.6, "ωB97M-V in C-PCM": 87.3}, "energy_without_thermal_terms_by_ωB97M-V_kJ_per_mol": 32.9, "centre": "Si1", "centre's_charge": 0.64, "centre's_neighbours": [{"atoms": "Si1–Si2", "group": "SiH₃, which leaves", "length_ang": 2.45, "bond_order": 0.73, "charge": 0.33}, {"atoms": "Si1–O3", "group": "O(O)", "length_ang": 1.804, "bond_order": 0.46, "charge": -0.59, "hydrogen_bonds_accepted": 1, "angle_from_the_leaving_atom": 72}, {"atoms": "Si1–H9", "group": "H", "length_ang": 1.545, "bond_order": 0.78, "charge": -0.25, "angle_from_the_leaving_atom": 85}, {"atoms": "Si1–H10", "group": "H", "length_ang": 1.494, "bond_order": 0.92, "charge": -0.19, "angle_from_the_leaving_atom": 119}, {"atoms": "Si1–H11", "group": "H", "length_ang": 1.5, "bond_order": 0.89, "charge": -0.2, "angle_from_the_leaving_atom": 129}], "other_changing_bonds": [{"atoms": "Si2–O3", "length_ang": 2.546, "bond_order": 0.18}, {"atoms": "O3–O4", "length_ang": 1.638, "bond_order": 0.78}]}, {"point": "the products' complex", "molecules": "SiH₄O + SiH₃O⁻ + NH₄⁺ + 3 H₂O", "free_energy_at_25_C_kJ_per_mol": {"ωB97M-V": -474.0, "PBE0-D3(BJ)": -457.4, "r²SCAN-D4": -473.4, "LC-ωPBE-D3(BJ)": -465.7, "CCSD(T)": -478.5, "ωB97M-V in C-PCM": -473.5}, "energy_without_thermal_terms_by_ωB97M-V_kJ_per_mol": -535.2, "centre": "Si1", "centre's_charge": 1.02, "centre's_neighbours": [{"atoms": "Si1–Si2", "group": "SiH₃(O), which leaves", "length_ang": 4.538, "bond_order": 0, "charge": 1.01}, {"atoms": "Si1–O4", "group": "OH", "length_ang": 1.647, "bond_order": 0.78, "charge": -0.93, "hydrogen_bonds_accepted": 1}, {"atoms": "Si1–H9", "group": "H", "length_ang": 1.487, "bond_order": 0.9, "charge": -0.19}, {"atoms": "Si1–H10", "group": "H", "length_ang": 1.483, "bond_order": 0.93, "charge": -0.17}, {"atoms": "Si1–H11", "group": "H", "length_ang": 1.488, "bond_order": 0.9, "charge": -0.2}]}], "barrier": {"at_25_C_kJ_per_mol": {"ωB97M-V": 86.2, "PBE0-D3(BJ)": 76.7, "r²SCAN-D4": 54.3, "LC-ωPBE-D3(BJ)": 108.8, "CCSD(T)": 81.6, "ωB97M-V in C-PCM": 87.3}, "range_over_the_methods_kJ_per_mol": 54.5, "that_range_as_percent_of_ωB97M-V's_barrier": 63, "by_ωB97M-V_it_runs": "from the separate reactants to saddle 2", "its_parts_by_ωB97M-V_kJ_per_mol": {"energy_in_a_vacuum": 47.4, "the_continuum": -14.5, "zero_point_energy": 5.1, "thermal_enthalpy": 0.8, "minus_T_times_entropy": 47.4}, "the_same_rise_by_the_structures'_B3LYP-D4_kJ_per_mol": 83.3}, "rates": [{"celsius": 25, "barrier_by_ωB97M-V_kJ_per_mol": 86.2, "log10_of_the_rate_per_second_with_1_mol_per_L_of_etchant_with_its_parts_together": {"ωB97M-V": -2.3, "PBE0-D3(BJ)": -0.6, "r²SCAN-D4": 3.3, "LC-ωPBE-D3(BJ)": -6.3, "CCSD(T)": -1.5, "ωB97M-V in C-PCM": -2.5}}, {"celsius": 80, "barrier_by_ωB97M-V_kJ_per_mol": 95.2, "log10_of_the_rate_per_second_with_1_mol_per_L_of_etchant_with_its_parts_together": {"ωB97M-V": -1.2, "PBE0-D3(BJ)": 0.2, "r²SCAN-D4": 3.4, "LC-ωPBE-D3(BJ)": -4.6, "CCSD(T)": -0.5, "ωB97M-V in C-PCM": -1.4}}], "another_path": {"mechanism": "oxidation in several steps", "points": ["the reactants' complex", {"point": "saddle 3", "what": "Between the two ends of its descents, Si2–O3 forms.", "unstable_mode_per_cm": "73i", "that_mode_mostly_changes": ["Si2–O3"], "free_energy_at_25_C_kJ_per_mol": {"ωB97M-V": 61.8, "PBE0-D3(BJ)": 62.9, "r²SCAN-D4": 56.5, "LC-ωPBE-D3(BJ)": 65.3, "CCSD(T)": 69.0, "ωB97M-V in C-PCM": 66.6}, "energy_without_thermal_terms_by_ωB97M-V_kJ_per_mol": 4.7, "centre": "Si1", "centre's_charge": 0.35, "centre's_neighbours": [{"atoms": "Si1–Si2", "group": "SiH₃(O), which leaves", "length_ang": 2.354, "bond_order": 0.98, "charge": 0.45}, {"atoms": "Si1–H9", "group": "H", "length_ang": 1.49, "bond_order": 0.97, "charge": -0.14, "angle_from_the_leaving_atom": 111}, {"atoms": "Si1–H10", "group": "H", "length_ang": 1.491, "bond_order": 0.96, "charge": -0.14, "angle_from_the_leaving_atom": 111}, {"atoms": "Si1–H11", "group": "H", "length_ang": 1.488, "bond_order": 0.96, "charge": -0.14, "angle_from_the_leaving_atom": 114}], "other_changing_bonds": [{"atoms": "Si2–O3", "length_ang": 2.274, "bond_order": 0.18}]}, {"point": "intermediate 2", "what": "an intermediate with the bond whole", "molecules": "Si₂H₇O₂⁻ + NH₄⁺ + 3 H₂O", "free_energy_at_25_C_kJ_per_mol": {"ωB97M-V": 54.0, "PBE0-D3(BJ)": 54.4, "r²SCAN-D4": 46.8, "LC-ωPBE-D3(BJ)": 59.2, "CCSD(T)": 60.6, "ωB97M-V in C-PCM": 58.4}, "energy_without_thermal_terms_by_ωB97M-V_kJ_per_mol": -7.5, "centre": "Si1", "centre's_charge": 0.31, "centre's_neighbours": [{"atoms": "Si1–Si2", "group": "SiH₃(O), which leaves", "length_ang": 2.365, "bond_order": 0.94, "charge": 0.52}, {"atoms": "Si1–H9", "group": "H", "length_ang": 1.493, "bond_order": 0.96, "charge": -0.14, "angle_from_the_leaving_atom": 109}, {"atoms": "Si1–H10", "group": "H", "length_ang": 1.493, "bond_order": 0.96, "charge": -0.14, "angle_from_the_leaving_atom": 109}, {"atoms": "Si1–H11", "group": "H", "length_ang": 1.492, "bond_order": 0.94, "charge": -0.16, "angle_from_the_leaving_atom": 119}]}, {"point": "saddle 4", "what": "Between the two ends of its descents, Si1–O3 forms, Si1–Si2 breaks, O3–O4 breaks and H17 moves from N5 to O4.", "unstable_mode_per_cm": "554i", "that_mode_mostly_changes": ["O3–O4", "Si1–O3"], "free_energy_at_25_C_kJ_per_mol": {"ωB97M-V": 89.7, "PBE0-D3(BJ)": 79.6, "r²SCAN-D4": 45.1, "LC-ωPBE-D3(BJ)": 115.5, "CCSD(T)": 80.9, "ωB97M-V in C-PCM": 92.7}, "energy_without_thermal_terms_by_ωB97M-V_kJ_per_mol": 36.7, "centre": "Si1", "centre's_charge": 0.32, "centre's_neighbours": [{"atoms": "Si1–Si2", "group": "SiH₃(O), which leaves", "length_ang": 2.465, "bond_order": 0.7, "charge": 0.66}, {"atoms": "Si1–O3", "group": "O(O)(Si)", "length_ang": 2.565, "bond_order": 0.19, "charge": -0.58, "hydrogen_bonds_accepted": 2, "angle_from_the_leaving_atom": 42}, {"atoms": "Si1–H9", "group": "H", "length_ang": 1.493, "bond_order": 0.95, "charge": -0.14, "angle_from_the_leaving_atom": 104}, {"atoms": "Si1–H10", "group": "H", "length_ang": 1.493, "bond_order": 0.95, "charge": -0.14, "angle_from_the_leaving_atom": 104}, {"atoms": "Si1–H11", "group": "H", "length_ang": 1.488, "bond_order": 0.94, "charge": -0.15, "angle_from_the_leaving_atom": 128}], "other_changing_bonds": [{"atoms": "O3–O4", "length_ang": 1.676, "bond_order": 0.75}]}, "the products' complex"], "barrier_at_25_C_kJ_per_mol": {"ωB97M-V": 89.7, "PBE0-D3(BJ)": 79.6, "r²SCAN-D4": 56.5, "LC-ωPBE-D3(BJ)": 115.5, "CCSD(T)": 80.9, "ωB97M-V in C-PCM": 92.7}}, "net_reaction": {"about": "That bond's reaction with the neutral reagent, between separate molecules in the continuum with no explicit water, each at 1 mol/L but for water, which is pure. The path's own products may differ from these, as by taking up water. Against eight measured equilibria, ωB97M-V's net reactions are 28 kJ/mol (109%) too favourable for the four in which HF replaces a borate's OH, and 6 (47%) off on average for the rest.", "smiles": "OO + [SiH3][SiH3] >> O + [SiH3]O[SiH3]", "free_energy_at_25_C_kJ_per_mol": {"ωB97M-V": -502.7, "PBE0-D3(BJ)": -475.6, "r²SCAN-D4": -489.2, "LC-ωPBE-D3(BJ)": -490.9, "CCSD(T)": -512.1, "ωB97M-V in C-PCM": -504.9}, "energy_without_thermal_terms_by_ωB97M-V_kJ_per_mol": -517.6}, "starts_in_the_search": 8474, "series": ["Si–SiH₃, with H or SiH₃ on the centre, in which what changes is the number of SiH₃ groups on the centre", "Si–SiH₃, with H or OH on the centre, in which what changes is the number of OH groups on the centre", "Si–SiH₃, with H or F on the centre, in which what changes is the number of F groups on the centre", "MH₃–M′H₃, in which what changes is the elements M and M′", "Si–SiH₃, with H or NH₂ on the centre, in which what changes is the number of NH₂ groups on the centre", "SiH₃–SiH₃ with each etchant"], "structures_ang": {"the separate cluster": ["Si 0.959 0.636 -0.232", "Si -0.959 -0.636 0.233", "H 0.786 1.385 -1.506", "H 1.211 1.614 0.860", "H 2.148 -0.247 -0.360", "H -1.225 -1.594 -0.873", "H -0.777 -1.407 1.492", "H -2.143 0.249 0.387"], "the reactants' complex": ["Si -2.619 1.318 -0.273", "Si -2.097 -0.803 0.589", "O 1.360 1.231 -0.643", "O 2.672 0.781 -0.246", "N 0.479 2.212 1.661", "O 0.214 -0.640 -2.277", "O 0.882 -2.968 -1.041", "O 2.166 -1.587 0.930", "H -2.647 2.323 0.823", "H -1.629 1.755 -1.289", "H -3.964 1.286 -0.908", "H -2.221 -1.844 -0.462", "H -3.046 -1.133 1.686", "H -0.718 -0.834 1.139", "H 0.604 0.051 -1.686", "H 2.486 -0.105 0.181", "H 1.263 2.639 2.160", "H -0.242 2.932 1.580", "H 0.973 1.619 0.234", "H 0.630 -0.496 -3.140", "H 0.103 1.484 2.273", "H 1.506 -3.464 -1.592", "H 0.639 -2.168 -1.576", "H 1.703 -2.145 0.253", "H 1.504 -1.444 1.624"], "saddle 1": ["Si 1.208 1.919 -1.418", "Si 0.484 0.745 -3.324", "O 0.167 0.421 -0.296", "O -1.280 0.497 -0.417", "N 0.529 0.516 2.370", "O -1.132 -1.602 3.276", "O -1.852 -2.018 0.676", "O 0.713 -2.193 -0.451", "H 2.045 3.003 -2.112", "H 0.222 2.825 -0.759", "H 2.300 1.316 -0.598", "H 1.242 1.134 -4.550", "H 0.627 -0.731 -3.180", "H -0.952 1.009 -3.624", "H 0.415 0.495 1.304", "H -1.495 1.353 -0.004", "H 1.509 0.345 2.617", "H -0.074 -0.223 2.800", "H 0.255 1.435 2.732", "H -1.471 -1.805 2.366", "H -1.914 -1.345 3.788", "H -1.006 -2.347 0.298", "H -1.860 -1.089 0.356", "H 0.762 -2.452 -1.383", "H 0.553 -1.206 -0.467"], "intermediate 1": ["Si -0.246 -1.897 1.980", "Si -2.368 -1.117 1.302", "O 1.905 -0.709 0.411", "O 0.455 -0.648 0.538", "N -0.299 -0.261 -2.041", "O -0.041 1.963 0.991", "O 0.231 2.506 -1.655", "O 2.754 1.195 -1.529", "H 0.581 -1.110 2.941", "H -0.883 -2.834 3.038", "H 0.468 -2.975 1.228", "H -3.203 -2.286 0.897", "H -3.054 -0.499 2.474", "H -2.442 -0.131 0.187", "H 2.058 -1.615 0.085", "H -0.038 -0.512 -1.040", "H -1.249 -0.580 -2.253", "H 0.357 -0.695 -2.698", "H -0.242 0.774 -2.125", "H 0.174 0.996 0.884", "H 0.670 2.322 1.543", "H -0.106 3.364 -1.954", "H 0.086 2.468 -0.674", "H 1.961 1.753 -1.660", "H 2.468 0.529 -0.870"], "saddle 2": ["Si -0.670 -2.186 -0.209", "Si -2.111 -1.601 1.684", "O 0.162 -0.916 0.766", "O 1.667 -0.463 0.303", "N -0.518 1.803 0.435", "O 1.721 0.220 -2.337", "O -0.221 2.145 -2.352", "O 2.208 2.000 1.421", "H -1.715 -3.287 -0.493", "H -0.823 -1.431 -1.489", "H 0.527 -3.089 -0.243", "H -2.039 -2.766 2.618", "H -2.000 -0.376 2.526", "H -3.498 -1.596 1.125", "H -0.447 0.771 0.576", "H 2.169 -1.245 0.591", "H 0.321 2.220 0.876", "H -0.507 2.005 -0.592", "H -1.370 2.171 0.866", "H 1.704 -0.096 -1.399", "H 1.482 -0.556 -2.866", "H -0.977 1.835 -2.873", "H 0.461 1.429 -2.433", "H 2.346 1.946 2.379", "H 2.126 1.063 1.121"], "the products' complex": ["Si 0.703 2.691 0.038", "Si 2.671 -1.396 0.190", "O 1.170 -0.878 -0.123", "O 0.644 1.438 -1.031", "N -0.743 -0.711 1.751", "O -2.922 0.528 0.425", "O -0.571 -2.124 -1.690", "O -1.731 0.382 -2.029", "H 2.104 3.046 0.388", "H 0.053 3.858 -0.605", "H -0.016 2.359 1.297", "H 2.844 -1.777 1.625", "H 3.038 -2.597 -0.618", "H 3.697 -0.350 -0.103", "H -0.422 -0.161 2.554", "H 0.901 0.504 -0.678", "H 0.046 -0.800 1.033", "H 0.118 -1.718 -1.085", "H -1.022 -1.640 2.081", "H -3.012 1.465 0.654", "H -1.566 -0.235 1.313", "H -1.431 -0.558 -1.988", "H -1.078 -2.726 -1.125", "H -2.555 0.522 -0.498", "H -0.920 0.878 -1.775"], "saddle 3": ["Si 1.442 1.398 1.900", "Si -0.553 0.525 2.796", "O -0.791 0.018 0.592", "O -2.121 -0.504 0.302", "N 0.801 -1.744 -0.612", "O 1.864 0.189 -2.446", "O -0.419 1.469 -1.650", "O -2.284 -0.573 -2.470", "H 1.200 2.739 1.295", "H 2.473 1.582 2.961", "H 2.053 0.547 0.844", "H -1.819 1.254 2.528", "H -0.690 -0.951 2.923", "H -0.357 0.888 4.265", "H 1.462 -2.193 0.029", "H -2.135 -1.357 0.773", "H 1.322 -1.178 -1.315", "H 0.255 -2.468 -1.089", "H 0.150 -1.071 -0.072", "H 1.090 0.754 -2.186", "H 2.643 0.658 -2.112", "H -1.052 0.967 -2.200", "H -0.531 1.028 -0.762", "H -1.753 -1.312 -2.804", "H -2.250 -0.663 -1.488"], "intermediate 2": ["Si -0.339 -0.286 2.666", "Si 0.234 1.798 1.707", "O -0.171 0.932 -0.023", "O -0.057 1.850 -1.151", "N -2.286 -0.553 -0.850", "O -0.663 -2.759 -1.612", "O 2.448 1.088 -2.078", "O 1.390 -1.125 -0.772", "H 0.837 -0.825 3.411", "H -1.408 -0.066 3.685", "H -0.819 -1.386 1.779", "H -0.821 2.808 1.392", "H 0.536 2.356 3.133", "H 1.603 2.074 1.174", "H -1.829 -1.427 -1.196", "H 0.858 1.674 -1.486", "H -1.523 0.082 -0.469", "H -2.957 -0.782 -0.110", "H -2.781 -0.091 -1.619", "H -0.574 -2.928 -2.562", "H 0.151 -2.256 -1.361", "H 3.176 1.485 -1.575", "H 2.303 0.208 -1.662", "H 0.812 -0.395 -0.407", "H 1.879 -1.476 -0.013"], "saddle 4": ["Si -0.628 0.908 2.400", "Si 0.844 2.332 1.028", "O 0.421 0.884 0.060", "O 1.073 0.802 -1.482", "N -0.641 -1.224 -2.300", "O -0.007 -3.343 -0.532", "O -2.222 0.769 -0.855", "O 1.470 -1.541 0.893", "H 0.175 0.651 3.632", "H -1.740 1.827 2.789", "H -1.254 -0.386 2.016", "H 0.318 3.353 0.072", "H 0.838 3.219 2.292", "H 2.327 2.171 0.920", "H -1.520 -0.759 -2.023", "H 1.978 0.533 -1.248", "H 0.127 -0.534 -2.106", "H -0.667 -1.474 -3.293", "H -0.492 -2.076 -1.712", "H -0.737 -3.640 0.032", "H 0.539 -2.749 0.043", "H -1.306 0.899 -0.517", "H -2.423 1.581 -1.344", "H 1.120 -0.666 0.597", "H 2.405 -1.537 0.638"]}, "run_times": ["search by a learned potential (OrbMol-v2) plus a model of solvation (25 atoms): 871 s on 32 vCPUs (Intel Xeon).", "convergence of saddles, with the descents to their ends, by B3LYP-D4 in C-PCM water, in PySCF, 5 runs (25 atoms): 239 to 833 s each on 8 vCPUs (AMD EPYC, Intel Xeon).", "relaxation of the lowest candidates by B3LYP-D4 in C-PCM water, in PySCF, 4 runs (25 atoms): 271 to 400 s each on 8 vCPUs (AMD EPYC, Intel Xeon).", "vibrations by B3LYP-D4 in C-PCM water, in PySCF, 9 runs (17 to 25 atoms): 131 to 665 s each on 16 vCPUs (AMD EPYC, Intel Xeon).", "search by a learned potential (OrbMol-v2) plus a model of solvation, 4 runs (3 to 9 atoms): 10 to 188 s each on 4 vCPUs (AMD EPYC, Intel Xeon).", "relaxation of the lowest candidates by B3LYP-D4 in C-PCM water, in PySCF, 5 runs (3 to 17 atoms): 16 to 174 s each on 4 vCPUs (AMD EPYC).", "vibrations by B3LYP-D4 in C-PCM water, in PySCF, 4 runs (3 to 9 atoms): 7 to 81 s each on 4 vCPUs (AMD EPYC).", "search by a learned potential (OrbMol-v2) plus a model of solvation (17 atoms): 508 s on 16 vCPUs (AMD EPYC).", "def2-TZVPD single points in PySCF, in four functionals in SMD water, and in ωB97M-V also in C-PCM and a vacuum, 13 runs (3 to 25 atoms): 18 to 642 s each on 4 vCPUs (AMD EPYC, Intel Xeon)."]}